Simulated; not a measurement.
{"fragment": "AlH2F", "formula": "AlH2F", "face": "Ir(111)", "about": "Part of a network of reactions for the thermal atomic layer deposition of Ir on itself. The slab was cut from the crystal at rev-vdW-DF2's lattice (a = 3.859 Å), and is 11.1 Å thick, with its lowest 67% of atoms held. In rev-vdW-DF2's tests of this slab with Cl, CO and an adatom, a finer k-mesh than the energies' moved an energy of adsorption by up to 0.02 eV (1.0%), a wider cell (where the site was the same) by 0.05 eV (2.3%), and more held layers by 0.06 eV (2.9%), where the percentages are of those energies' mean size.", "method": "Plane-wave PAW DFT. rev-vdW-DF2 made the structures and vibrations, from starts that learned potentials proposed, and r²SCAN+rVV10, optB88-vdW and RPBE are single points on those structures. optB88-vdW is close kin to rev-vdW-DF2, so their agreement shows little, and RPBE has no dispersion, so it binds large fragments too weakly. A star marks what is adsorbed. Each fragment is alone in its cell on a clean face, where a film that grows is crowded and rough. Energies are electronic, with no zero-point energy unless they say so. The slab is Ir96, with its lowest 64 atoms held, in a cell of 1.03 nm² by 27.5 Å, with a dipole correction. Its k-mesh is 2×2 shifted for structures and 3×3 shifted for energies, which are extrapolated from a Gaussian smearing of 0.2 eV. Each energy had a search for lower electronic states. rev-vdW-DF2's also tested for a magnet, and the other methods have spin only where it found one. Free molecules and solids were relaxed in rev-vdW-DF2 too, in cells and meshes of their own, and each method has one cutoff for them and the slab. Atoms count as bonded within 1.22 times the sum of their covalent radii plus 0.1 Å, and hollows of different stacking aren't told apart. Wavenumbers are with the slab held still, so by the reduced mass the stretch of a bond to one of its atoms is too low, by up to about half where that atom is much the lighter.", "search": "The learned potential PET-MAD relaxed 40 starts, which were made by docking it at random sites. Another learned potential relaxed 96 more starts. DFT relaxed 5 of the proposed structures.", "known_errors": ["Against 9 binding energies of H, O and small molecules on Ru, Rh and Ir, derived from measurements, the mean absolute error was 0.33 eV (29% of the mean size) in rev-vdW-DF2, 0.49 (43%) in r²SCAN+rVV10, 0.33 (29%) in optB88-vdW and 0.29 (25%) in RPBE. In rev-vdW-DF2, all of them were too strong. RPBE's error is mostly that of NH₃ and two alkanes, which it binds too weakly or not at all. In rev-vdW-DF2, 7 differences between them of over 0.2 eV (0.61 on average) were 25% off, and 100% had the right sign. So rev-vdW-DF2 missed our pass mark (0.2 eV and 25%, with differences under 50% off and 85% right in sign). Trends between faces are barely tested. No measured case had a halogen, a precursor or a large ligand, or was on Mo or a compound.", "In all 26 whole reactions that were checked against tabulated enthalpies (of metal halides, carbonyls and RuO₄), all four methods put the way from the gaseous precursor to the film too far uphill, by a mean 1.6 to 1.9 eV a molecule (47% to 57% of the mean size). Their spread doesn't show this error, and how it's shared among the steps is unknown.", "A random 75 early fragments were searched again, about three times as hard and from another seed. In rev-vdW-DF2 that found a state over 0.1 eV lower (3% of a mean formation energy) in 6 of them, by at most 0.8 eV. The larger ones among them had had about 50 to 65 starts on PET-MAD, where later ones have 112."], "first_starts_that_became_something_else_on_PET-MAD": {"AlF* + 2 H*": 31, "AlHF* + H*": 9}, "adsorption_energy_eV": {"reaction": "AlH2F(g) → AlH2F*", "rev-vdW-DF2": -4.04, "r²SCAN+rVV10": -4.71, "optB88-vdW": -3.88, "RPBE": -3.45, "range": "1.26 eV, 31% of their mean size (0.83 eV without RPBE)", "signs": "agree"}, "formation_energy_eV": {"reaction": "Al(solid) + HF(g) + 0.5 H2(g) → AlH2F*", "rev-vdW-DF2": -4.48, "r²SCAN+rVV10": -5.03, "optB88-vdW": -4.55, "RPBE": -3.86, "range": "1.17 eV, 26% of their mean size (0.55 eV without RPBE)", "signs": "agree"}, "desorption": {"about": "Whole, by detailed balance with an ideal gas, assuming that every collision sticks with no barrier, on 15 sites a nm². It may react sooner. The adsorbate's atoms vibrate harmonically on a rigid slab, with imaginary modes and those under 50 cm⁻¹ raised to that, which understates the entropy of what is loosely bound.", "°C": [200, 300, 400], "rev-vdW-DF2_zero_point_change_on_adsorbing_eV": 0.07, "free_energy_of_adsorption_at_10_Pa_eV": {"rev-vdW-DF2": [-2.75, -2.5, -2.25], "r²SCAN+rVV10": [-3.41, -3.16, -2.91], "optB88-vdW": [-2.58, -2.33, -2.08], "RPBE": [-2.15, -1.9, -1.65]}, "log10_rate_constant_per_s": {"rev-vdW-DF2": [-25.2, -17.9, -12.8], "r²SCAN+rVV10": [-32.3, -23.7, -17.8], "optB88-vdW": [-23.5, -16.5, -11.6], "RPBE": [-18.9, -12.7, -8.4], "range": [13.4, 11.0, 9.4], "range_without_RPBE": [8.8, 7.2, 6.2]}}, "in_rev-vdW-DF2": {"bonded": "Al to 3 Ir; H to 1 Ir (×2)", "bonds_to_the_slab_Å": {"Al1–Ir(s)": [2.45, 2.5, 2.5], "H3–Ir(s)": [1.62], "H4–Ir(s)": [1.62]}, "own_bonds_Å": {"Al1–F2": 1.65}, "bader_charge_e": 1.06, "bader_charges_e": {"Al1": 2.26, "F2": -0.86, "H3": -0.17, "H4": -0.17}, "work_function_eV": {"clean": 5.75, "with_it": 5.94}, "d_band_centre_of_the_bonded_atoms_when_clean_eV": -2.13, "largest_move_of_a_slab_atom_Å": 0.16, "wavenumbers_cm-1": "93 94 202 210 273 383 397 605 620 847 2006 2012", "poses_and_their_eV_above_it_on_the_structures_mesh": [["Al to 3 Ir; H to 1 Ir (×2)", 0.0], ["Al to 3 Ir; H to 1 Ir (×2)", 0.02], ["Al to 3 Ir; H to 1 Ir (×2)", 0.08], ["Al to 3 Ir; H to 1 Ir", 1.38]], "structure_Å": "Al1 0.00 0.00 1.95; F2 -0.02 -0.02 3.60; H3 1.86 -0.90 1.72; H4 0.14 2.06 1.73; Ir(s) -1.33 -0.75 0.04; Ir(s) 0.10 1.72 0.14; Ir(s) 1.54 -0.76 0.14"}, "run_times": ["a search for a fragment's poses with the learned potential PET-MAD (100 atoms): 135 s on 16 vCPUs (AMD EPYC).", "relaxations with a learned potential, and not DFT (100 atoms): 9 s on one shared H100.", "rev-vdW-DF2 relaxation of a slab, 6 runs (96 to 100 atoms): 58 to 430 s each on 16 vCPUs (AMD EPYC, Intel Xeon).", "rev-vdW-DF2 single point on a slab, with a search for lower electronic states, 3 runs (96 to 100 atoms): 30 to 576 s each on 16 vCPUs (AMD EPYC).", "r²SCAN+rVV10 single point on a slab, with a search for lower electronic states, 2 runs (96 to 100 atoms): 206 to 241 s each on 16 vCPUs (AMD EPYC).", "optB88-vdW single point on a slab, with a search for lower electronic states, 2 runs (96 to 100 atoms): 52 to 83 s each on 16 vCPUs (AMD EPYC, Intel Xeon).", "RPBE single point on a slab, with a search for lower electronic states, 2 runs (96 to 100 atoms): 39 to 148 s each on 16 vCPUs (AMD EPYC, Intel Xeon).", "rev-vdW-DF2 force constants of an adsorbate by finite differences in the DFT code (100 atoms): 1,555 s on 16 vCPUs (Intel Xeon)."]}